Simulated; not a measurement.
{"property": "adsorption energy", "adsorbate": "H", "adsorbate_name": "hydrogen atom", "adsorbate_formula": "H", "surface": "bare Rh(111)", "series": ["Adsorption of single atoms on bare Rh(111), changing the element", "Adsorption of H on the close-packed faces of bare metals, changing the metal"], "definition": "The energy of the slab with one adsorbate, less those of the relaxed clean slab and the free adsorbate, so that a negative one means binding. It has no zero-point, thermal or spin–orbit term.", "method": "Plane-wave PAW DFT, with a dipole correction and Gaussian smearing of 0.2 eV, extrapolated to none. r²SCAN+rVV10 relaxed the slabs at a cutoff of 570 eV with a shifted 2×2 mesh, and their energies are single points with a Γ-centred 3×3 mesh. rev-vdW-DF2, vdW-DF2 and RPBE each relaxed the lowest structure and its references again, with no search of its own (so a looser form may be lower in it) and with the slab scaled to its own lattice, at 510 eV (570 for vdW-DF2). The free adsorbate is in a box, at Γ with 0.01 eV of smearing. The DFT code's cutoffs are the middle of a smooth edge, and its single points have its search for lower electronic states. The slab's runs have no spin, though r²SCAN+rVV10 would lower the clean one's free energy at this smearing by 0.10 eV by making it magnetic, which is probably an artefact.", "slab": "The slab was cut from the bulk crystal, with 4 atomic layers. The lowest 2 are held at the bulk's places. Its cell has 64 Rh, and one adsorbate on one side, which is 1.01 per nm².", "search": "The learned potential PET-MAD with D3 and another learned potential proposed poses from 128 starts and 8 further moves. DFT took a few steps in 4 trials, and went on to relax 2. The search didn't look for reactions with the surface or for sites beneath it, which may lie lower. Starts were put in contact, so a barrier may lie between the gas and a structure here.", "known_errors": "Against 21 measured energies of atoms, CH₃, CO and NO on late transition metals, most at a higher coverage than ours, r²SCAN+rVV10 failed our check. It missed them by 0.55 eV on average (23% of their mean), always binding too strongly, and changes between like cases by 0.14 eV (38%). The other methods' errors in the energies were 20% in rev-vdW-DF2, 8% in vdW-DF2 and 8% in RPBE. For CO and NO alone r²SCAN+rVV10's error was 51%, and it put CO on another site on 4 of 5 metals where it is measured on top. Against the RPA on its own structures, on Cu, Ru, Mo and TiN, r²SCAN+rVV10 bound molecules more strongly by 0.42 eV on average (44%, in 38 cases), and atoms and radicals by 0.45 eV (12%, in 17). rev-vdW-DF2 did so by 21% and 13%. In 70 random cases, two searches that were at least as thorough as this one differed by over 0.05 eV in five (by up to 1.2 eV, or about 50%), and in a sixth only one of them found a minimum with the molecule whole. So a lower structure is missed in a few per cent or more. In 25 cases, 1.3 to 2 times the area moved the energy by 0.02 eV on average (1%), and 0.19 at most. On ten metallic faces two more held layers moved CO's and O's energies by 0.06 eV on average (2%), and by 0.13 at most.", "adsorption_energy_eV": {"r²SCAN+rVV10": -2.95, "rev-vdW-DF2": -2.95, "vdW-DF2": -2.66, "RPBE": -2.67}, "agreement": "The 4 functionals agree on the sign. They span 0.29 eV, or 10% of r²SCAN+rVV10's value.", "the_same_from_half_of_H2_eV": {"r²SCAN+rVV10": -0.61, "rev-vdW-DF2": -0.52, "vdW-DF2": -0.21, "RPBE": -0.38}, "in_r²SCAN+rVV10": {"geometry": {"about": "A bond here is a distance within 0.4 Å of the sum of two covalent radii, or 0.3 Å with H.", "binding": "It is bonded to 3 Rh of the surface, in a hollow with no atom of the next layer beneath it.", "bonds_to_the_surface": {"adsorbate H to surface Rh": {"ang": [1.83, 1.85, 1.85], "bond_index_ICOBI": [0.24, 0.23, 0.23]}}, "height_of_its_lowest_H_over_the_outermost_Rh_ang": 0.97, "largest_move_in_the_slab_but_for_H_ang": {"Rh": 0.05}, "shortest_distance_to_its_periodic_images_ang": 10.71}, "parts_of_the_energy_eV": {"straining_the_slab": 0.03, "joining_the_two_in_those_shapes": -2.98}, "rVV10's_term_within_the_whole_eV": -0.04, "bader_charges_e": {"net_on_the_adsorbate's_atoms": -0.19, "at_its_closest_bonds_before_and_after": {"surface Rh": [-0.06, 0.01]}}, "work_function_clean_and_covered_eV": [5.23, 5.25], "d_band_centre_of_the_clean_site_from_the_fermi_level_eV": {"Rh": -1.91}, "moments_muB": {"free_adsorbate": 1.0, "clean_slab": 0.0, "slab_with_the_adsorbate": 0.0, "of_which_on_the_adsorbate_by_hirshfeld": 0.0}, "vibrations": {"about": "Harmonic and unscaled. The slab is fixed. Modes against the surface are rough, and those under 100 cm⁻¹ aren't listed.", "adsorbed_per_cm": [1102, 806, 745], "change_of_zero_point_energy_on_adsorption_eV": 0.16}, "other_relaxed_structures": [{"binding": "It is bonded to 3 Rh of the surface, in a hollow with an atom of the next layer beneath it.", "closest_bonds": ["adsorbate H to surface Rh, 1.82 Å", "adsorbate H to surface Rh, 1.85 Å"], "energy_from_the_same_zero_eV": -2.91}], "structure": {"about": "In Å, from the slab's nearest atom, with z along the outward normal.", "cell_ang": [[10.714, 0.0, 0.0], [-5.357, 9.279, 0.0], [0.0, 0.0, 23.0]], "adsorbate": ["H 1.36 -0.78 0.94"], "nearest_atoms_of_the_slab": ["Rh 0.00 0.00 0.00", "Rh 1.37 -2.37 -0.01", "Rh 2.74 0.00 -0.01", "Rh -1.32 -2.35 -0.03", "Rh 1.37 2.32 -0.03", "Rh 4.06 -2.34 -0.03", "Rh 0.04 -1.56 -2.18", "Rh 1.37 0.75 -2.18", "Rh 2.71 -1.56 -2.18", "Rh -2.65 -0.02 -0.03"]}}, "as_the_other_functionals_relaxed_it": {"rev-vdW-DF2": {"lattice_longer_by_percent": 0.6, "bond_from_its_H_to_Rh_ang": 1.84}, "vdW-DF2": {"lattice_longer_by_percent": 4.3, "bond_from_its_H_to_Rh_ang": 1.86}, "RPBE": {"lattice_longer_by_percent": 1.7, "bond_from_its_H_to_Rh_ang": 1.85}}, "orbital_levels_from_the_vacuum_eV": {"about": "An empty level within 1.2 eV of the vacuum is left out.", "r²SCAN+rVV10": {"free_adsorbate": {"highest_filled": -7.98}}}, "runs_below": "They are those on the slab with its adsorbate, and any that ran out of memory. The references' had like inputs, and are left out with their warnings. The first steps were stopped after six on purpose, which the DFT code can call a failure.", "run_times": ["relaxations with a learned potential, and not DFT (65 atoms): 5 s on one shared H100.", "search for poses with the learned potential PET-MAD-S 1.6.0 and D3 (65 atoms): 423 s on 16 vCPUs (AMD EPYC).", "r²SCAN+rVV10 first steps from several poses in the DFT code (65 atoms): 514 s on 8 vCPUs (AMD EPYC).", "r²SCAN+rVV10 forces at displaced structures, for vibrations, in the DFT code (65 atoms): 345 s on 8 vCPUs (AMD EPYC).", "r²SCAN+rVV10 single point, 2 runs (65 atoms): 290 to 630 s each on 8 vCPUs (AMD EPYC).", "rev-vdW-DF2 relaxation (65 atoms): 63 s on 8 vCPUs (AMD EPYC).", "rev-vdW-DF2 single point (65 atoms): 83 s on 8 vCPUs (AMD EPYC).", "vdW-DF2 relaxation (65 atoms): 93 s on 8 vCPUs (AMD EPYC).", "vdW-DF2 single point (65 atoms): 104 s on 8 vCPUs (AMD EPYC).", "RPBE relaxation (65 atoms): 69 s on 8 vCPUs (AMD EPYC).", "RPBE single point (65 atoms): 90 s on 8 vCPUs (AMD EPYC)."]}